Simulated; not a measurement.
{"formula": "RbSb3Se5", "space_group": "P2_1/c", "property": "Bader charges", "method": {"name": "r²SCAN+rVV10, with Bader's analysis of the density", "program": "our DFT code", "known_error": "In our tests on over 100 crystals, our DFT code's and VASP's mean charges of an element differed by 0.01 e in the median, and by about 0.3 e at most, in perchlorates, where our DFT code's match a calculation with all the electrons."}, "notes": ["Sites are numbered by element in the order of the structure's list, and are given only where an element's atoms differ by 0.05 e or more.", "A Bader charge is not an oxidation state: in a salt it's usually smaller, and in an alloy it also counts how the atoms share the space.", "Our own script averages the atoms' charges, and gives any maximum of the density on a bond between two like atoms of a non-metal or metalloid to those atoms.", "The values leave out spin–orbit coupling.", "The remaining notes are on the crystal's structure and ground state.", "The gap in r²SCAN+rVV10 is typically 20 to 30% too narrow, by our tests."], "values": {"mean_charges_e": {"Rb": 0.82, "Sb": 0.95, "Se": -0.73}, "charges_of_unlike_sites_e": {"Se1": -0.8, "Se2": -0.66, "Se3": -0.75, "Se4": -0.77, "Se5": -0.68}, "mean_basin_volumes_Å3": {"Rb": 28.2, "Sb": 25.2, "Se": 33.3}}, "structure": {"cell": {"a": 8.76, "b": 12.968, "c": 12.227, "beta": 128.83}, "sites": [["Rb", "4e", 0.1807, 0.2488, 0.2977], ["Sb", "4e", 0.2386, 0.5982, 0.1212], ["Sb", "4e", 0.3135, 0.5394, 0.8201], ["Sb", "4e", 0.3616, 0.558, 0.5402], ["Se", "4e", 0.0962, 0.5145, 0.2821], ["Se", "4e", 0.1323, 0.6397, 0.5861], ["Se", "4e", 0.3217, 0.0898, 0.5992], ["Se", "4e", 0.3201, 0.6903, 0.9607], ["Se", "4e", 0.4039, 0.1286, 0.1456]], "relaxed_in": "r²SCAN+rVV10", "starting_structure": "a measured one from the Crystallography Open Database"}, "ground_state": {"method": "r²SCAN+rVV10", "program": "our DFT code", "energy_above_hull_meV_per_atom": 0, "magnetic_order": "none"}, "run_times": {"this_property": ["Our DFT code, r²SCAN+rVV10 single point with Bader charges (36 atoms, 36 k-points): 64 s on 16 vCPUs (Intel Xeon)."]}}